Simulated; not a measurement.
{"formula": "Gd2Tl", "space_group": "P6_3/mmc", "property": "surface energy and work function", "of": {"face": "(0 0 0 1)", "terminations": ["GdTl, with Gd at 1.69 Å beneath it as cut", "Gd, with GdTl at 1.69 Å beneath it as cut"]}, "method": {"name": "r²SCAN on a slab", "program": "dft", "known_error": "In our r²SCAN tests on four faces of Fe and Ni, work functions were 0.25 to 1.0 eV too low, and Fe's mean surface energy matched measurement; other magnets' are untested."}, "notes": ["The slab was started in the crystal's magnetic order, and no other was tried at the face.", "The surface stress is rough: in our test on one face of a metal, it went from 0.8 to 1.9 N/m with the mesh and the thickness.", "The moments are sizes, for each element's outermost atoms, however deep those lie. Each is within a sphere whose radius is about 0.4 of its atom's shortest bond, so a change in that bond at the face changes the value by that alone.", "The cut breaks 19.4 Gd–Tl (3.38 to 3.58 Å) and 15.5 Gd–Gd (3.38 to 3.62 Å) bonds per nm², for the two new faces together.", "The slab's two sides differ, so its energy and stress are their means, and any pair of numbers is in the order of the terminations.", "The slab is bare and stoichiometric. A learned potential (PET-OMat, with Tb for Gd) chose its cut and starting positions, from which r²SCAN relaxed it, with its middle held. A reconstruction may have been missed, and no other thickness was tried.", "The values leave out spin–orbit coupling.", "The remaining notes are on the crystal's structure and ground state.", "r²SCAN can choose the wrong magnetic order in a metal."], "caution": "The crystal's structure or ground state is in some doubt; see the notes after the results.", "values": {"mean_surface_energy_J_per_m2": 1.01, "work_function_eV": [3.47, 2.45], "mean_tensile_surface_stress_averaged_over_directions_N_per_m": 0.9, "outer_atoms_move_out_from_slab_middle_A": [{"Gd": -0.03, "Tl": -0.18}, {"Gd": -0.12}], "moment_within_spheres_of_topmost_atoms_μB": [{"Gd": 7.41}, {"Gd": 7.67}], "their_moment_within_spheres_in_the_crystal_μB": [{"Gd": 7.33}, {"Gd": 7.66}]}, "structure": {"cell": {"a": 5.457, "c": 6.757}, "sites": [["Gd", "2a", 0, 0, 0], ["Gd", "2c", "1/3", "2/3", 0.25], ["Tl", "2d", "1/3", "2/3", 0.75]], "relaxed_in": "r²SCAN", "starting_structure": "a measured one from the Crystallography Open Database", "slab": {"atoms": 24, "thickness_A": 13.5, "surface_cell": {"a": 5.41, "b": 9.54, "gamma": 90.0}}}, "ground_state": {"method": "r²SCAN", "program": "dft", "energy_above_hull_meV_per_atom": 0, "magnetic_order": "antiferromagnetic"}, "notes_on_the_results": {"notes": ["Another cut of this face gives 1.04 J/m².", "The remaining notes are on the crystal's structure and ground state.", "In its magnetic order, a distortion strains the crystal by up to 1.0% and shifts atoms by up to 0.04 Å, which is averaged out in the structure that is given."]}, "run_times": {"this_property": ["The learned potential PET-OMat, first guess at the structure, which DFT may not use (12 atoms): 13 s on 4 vCPUs (AMD EPYC).", "The learned potential PET-OMat, screening and relaxations of candidate slabs, 3 runs (at most 96 atoms): from 51 s (1 face) to 4.9 min (13 faces) on 16 vCPUs, summing to 6.7 min.", "r²SCAN relaxation in a fixed cell (24 atoms, 24 k-points, spin-polarised, cell with vacuum, 5 steps): 13 min on 4 vCPUs (Intel Xeon Platinum 8175M).", "r²SCAN relaxation in a fixed cell, 3 runs (spin-polarised, cell with vacuum): from 1.7 min (24 atoms, 28 k-points, 5 steps) to 8.6 min (48 atoms, 16 k-points, 6 steps) on 16 vCPUs (AMD EPYC), summing to 14 min.", "r²SCAN relaxation in a fixed cell (48 atoms, 24 k-points, spin-polarised, cell with vacuum, 5 steps): 12 s on one H100 GPU.", "r²SCAN single point, 3 runs (spin-polarised): from 4.1 min (24 atoms, 280 k-points) to 9.3 min (24 atoms, 48 k-points, cell with vacuum) on 4 vCPUs (Intel Xeon), summing to 18 min.", "r²SCAN single point, 7 runs (spin-polarised): from 40 s (12 atoms, 600 k-points) to 7.0 min (48 atoms, 30 k-points, cell with vacuum) on 16 vCPUs, summing to 19 min.", "Together these used 13 vCPU-hours and 12 s of an H100.", "These runs were for 5 cuts of its faces together."]}}